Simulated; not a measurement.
{"formula": "CaSc2Te4", "space_group": "P2/m", "property": "electronic permittivity and Born charges", "method": {"name": "HSE06 perturbation theory, with the ions held, on the structure from r²SCAN+rVV10", "program": "dft", "known_error": "In our tests of HSE06 on 19 crystals without moments, the electronic permittivity was typically 2% from the measured one, and at worst 35% too low."}, "notes": ["The structure's stability wasn't tested in HSE06.", "The remaining notes are on the crystal's structure and ground state.", "The ground state's two gaps alone don't show whether spin–orbit coupling has inverted the bands.", "With spin–orbit coupling a gap in r²SCAN+rVV10 is usually too narrow, unless the bands are inverted, so it needn't be nearer the real one than the gap without."], "caution": "Some of these results are doubtful; see the notes after them.", "structure": {"cell": {"a": 7.175, "b": 4.211, "c": 7.577, "beta": 107.71}, "sites": [["Ca", "1a", 0, 0, 0], ["Sc", "1f", 0, 0.5, 0.5], ["Sc", "1g", 0.5, 0, 0.5], ["Te", "2m", 0.2457, 0, 0.7289], ["Te", "2n", 0.2647, 0.5, 0.2661]], "relaxed_in": "r²SCAN+rVV10", "starting_structure": "a calculated one, made by putting other elements into a structure from the Materials Project or the Crystallography Open Database and relaxing it with the learned potential PET-OMat"}, "values": {"electronic_permittivity": null, "refractive_index": null, "principal_refractive_indices": null, "birefringence": null, "reflectance_below_the_gap": null, "electronic_polarisability_Å3_per_formula_unit": null, "electronic_permittivity_tensor": null, "born_charges_e": null}, "ground_state": {"method": "r²SCAN+rVV10", "program": "dft", "energy_above_hull_meV_per_atom": 19, "magnetic_order": "none"}, "notes_on_the_results": {"notes": ["The numbers that follow are only as calculated, and are too unsure to count as results. The response to a field didn't converge with the k-points of our usual mesh, and no finer one was run.", "Electronic permittivity ε∞, with the ions held: 8.27 along b, and from 6.30 to 8.44 in the plane of a and c, with a mean of 7.67. Well below the gap and above the vibrations, the mean gives a refractive index of 2.769, and the birefringence is 0.394.", "Born charges in e, as means over directions: Ca +2.79 (principal values +2.21, +2.27 and +3.90), Sc1 +3.02 (principal values +1.49, +3.42 and +4.15), Sc2 +3.86 (principal values +2.10, +4.28 and +5.19), Te1 −2.40 (principal values −3.40, −2.40 and −1.38), Te2 −2.44 (principal values −2.95, −2.77 and −1.60).", "Where the gap without exact exchange is narrow or closed, as it is here, HSE06's electronic permittivity can be far off.", "Spin–orbit coupling more than halves the gap in r²SCAN+rVV10, so these values, which leave it out, may be far off.", "The remaining notes are on the crystal's structure and ground state.", "In r²SCAN+rVV10, a gap as narrow as this crystal's is often half the real one, or less."]}, "run_times": {"this_property": ["HSE06 single point (7 atoms, 36 k-points): 13 s on 16 vCPUs (AMD EPYC).", "HSE06 DFPT permittivity and Born charges with their ground state (7 atoms, 36 k-points): 18 min on 16 vCPUs (AMD EPYC).", "Together these used 4.9 vCPU-hours."]}}